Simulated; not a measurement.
{"formula": "MgSe", "space_group": "F-43m", "property": "vacancy", "of": {"defect": "Se vacancy", "charge": 0}, "method": {"name": "r²SCAN+rVV10 supercell, relaxed in a fixed cell", "program": "dft", "known_error": "In 25 pure metals the vacancy's energy was 0.3 eV from the measured one on average and up to 1.1 eV off, and five vacancies other than O's in compounds with a gap were 0.2 to 1.1 eV too low; no alloy or metallic compound was checked, and of magnetic compounds only two oxides, whose O vacancies were 0.3 and 0.9 eV too high."}, "notes": ["It is in a supercell of 64 atoms that repeats every 11.9 Å.", "In the compound the chemical potential of Se is at most its element's, and wherever it is lower, the vacancy costs less by as much.", "Only the neutral defect was calculated, though in a crystal with a gap a charged one may cost less.", "The remaining notes are on the crystal's structure and ground state.", "The gap in r²SCAN+rVV10 is typically 20 to 30% too narrow, by our tests."], "values": {"formation_energy_with_its_atom_put_in_its_element_eV": 4.53, "the_same_with_no_atom_moved_eV": 4.9, "element_as": "trigonal Se (space group P3_121)", "change_of_net_moment_muB": 0.0}, "structure": {"cell": {"a": 5.928}, "sites": [["Mg", "4a", 0, 0, 0], ["Se", "4c", 0.25, 0.25, 0.25]], "relaxed_in": "r²SCAN+rVV10", "starting_structure": "a calculated one from the Open Quantum Materials Database"}, "ground_state": {"method": "r²SCAN+rVV10", "program": "dft", "energy_above_hull_meV_per_atom": 24, "magnetic_order": "none"}, "notes_on_the_results": {"notes": ["Relaxing moves the nearest atoms: 4 Mg by 0.29 Å inwards.", "The crystal's gap in r²SCAN+rVV10 is 3.31 eV, and the vacancy leaves 2.0 electrons in it, about 1.1 eV above the valence band.", "A learned potential (PET-OMat) gave DFT its first guess, and found no other low minimum by pushing the atoms around this vacancy.", "The remaining notes are on the crystal's structure and ground state.", "The crystal lies 24 meV per atom above another structure of this formula, a measured one (COD 9008673) in space group Fm-3m."]}, "run_times": {"this_property": ["The learned potential PET-OMat, relaxations of a supercell with a vacancy (63 atoms, 1 defect position): 54 s on 16 vCPUs (AMD EPYC).", "r²SCAN+rVV10 relaxation in a fixed cell, 2 runs (4 k-points, 4 steps): 19 s (63 atoms) and 28 s (64 atoms) on 16 vCPUs (Intel Xeon).", "r²SCAN+rVV10 single point, 3 runs (63 atoms): from 11 s to 39 s (both of those: 4 k-points, spin-polarised) on 16 vCPUs, summing to 64 s.", "r²SCAN+rVV10 single point, 3 runs: from 3 s (2 atoms, 864 k-points) to 44 s (63 atoms, 4 k-points) on 4 vCPUs, summing to 50 s.", "Together these used 47 vCPU-minutes.", "Its runs, timed or not, include those on the perfect crystal, but not any shared ones behind its element's energy."]}}